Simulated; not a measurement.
{"formula": "Sn2SeCl2", "space_group": "R-3m", "property": "band gap", "method": {"name": "HSE06, without phonons or spin–orbit coupling, but for the values that name the coupling", "program": "dft", "known_error": "In our tests on 150 semiconductors to which it gave 1 to 4 eV, HSE06 missed the measured gap by 0.3 eV on average, and was up to about 1 eV too narrow in ionic ones."}, "notes": ["The change that spin–orbit coupling makes to the gap is from HSE06 made self-consistent with it.", "In our tests on 16 gaps under 4 eV, HSE06 with the coupling was 0.2 eV narrower than measured on average, and it can be 1 eV narrower in an ionic crystal."], "values": {"band_gap_eV": 1.48, "gap_type": "direct", "valence_top_at": "Γ", "conduction_bottom_at": "Γ", "least_direct_gap_eV": 1.48, "band_gap_with_spin_orbit_eV": 1.42, "least_direct_gap_with_spin_orbit_eV": 1.42}, "structure": {"cell": {"a": 4.228, "c": 27.593}, "sites": [["Sn", "6c", 0, 0, 0.3973], ["Se", "3a", 0, 0, 0], ["Cl", "6c", 0, 0, 0.2158]], "relaxed_in": "r²SCAN+rVV10", "starting_structure": "a calculated one from the Alexandria database"}, "ground_state": {"method": "r²SCAN+rVV10", "program": "dft", "energy_above_hull_meV_per_atom": 97, "band_gap_eV": 1.17, "band_gap_with_spin_orbit_eV": 1.11, "magnetic_order": "none"}, "run_times": {"this_property": ["HSE06 single point with band energies (5 atoms, 100 k-points, bands at 3 k-points): 17 s on 16 vCPUs (Intel Xeon).", "HSE06 single point (5 atoms, 32 k-points): 9 s on 16 vCPUs (Intel Xeon).", "HSE06+SOC single point (5 atoms, 32 k-points): 36 s on 16 vCPUs (Intel Xeon).", "Together these used 17 vCPU-minutes."]}}